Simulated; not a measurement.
{"formula": "FeAm4OS6", "space_group": "P6_3mc", "property": "orbital make-up of the electronic states", "method": {"name": "r²SCAN, with Löwdin's projections of the states", "program": "our DFT code", "known_error": "In our tests on 61 crystals, our DFT code and VASP agreed within 0.05 eV on a centre and 1 point on a share nine times in ten, but another choice of orbitals often changes a share by 10 to 60% of itself, and typically moves a centre by 0.1 eV, or by 0.3 for an early metal's d and 0.7 for a metal's p."}, "notes": ["Our DFT code projects the states on free atoms' orbitals, made orthogonal by Löwdin's method, and our own script averages over energy, so counts and shares are approximate.", "A shell's centre is the mean energy of the middle 80% of its filled states, over all its element's atoms, and its marks are the means around their 10% and 90% points. Its count includes its share of the bonds, so a formally empty shell has one too.", "What a shell has below the lowest energy that is counted, as in the 2s bands of N, O and F, is left out, so its count can be short.", "Energies are from the Fermi level, and states are counted down to −12 eV. A shell may have gaps between its marks, so its centre is a mean and needn't be a level. Weight in a distant band can pull a mark far out, and the centre too.", "In reality the 5f states of Am are much changed by spin–orbit coupling and by correlation, which are left out, so their figures are only a rough guide.", "Densities of states are of both spins, and are converged to about 5%, except beside narrow peaks and in dips. Those at the Fermi level are averaged over about 0.1 eV, so beside a steep edge they take in its tail.", "The rest of the states lies in shells that aren't named, such as most elements' outer s, or in no orbital, as between the atoms. Most metals' empty p shells aren't projected on, so their neighbours' counts and shares take in part of that weight.", "The d shell of Am is wide enough to take in part of the neighbours' states, so its weight in the filled states and at the Fermi level can be too high.", "The remaining notes are on the crystal's structure and ground state.", "Nearly all the compounds of Am from which the hull is built are copies of like elements' compounds, so a missing competing phase is likelier than usual.", "A partly filled 5f shell has several states in r²SCAN, and a calculation can end in one that is up to 0.1 eV per atom above the lowest, with another gap and another ranking of the magnetic orders. In our tests against measurement, r²SCAN bound trivalent americium too weakly, by about 0.8 eV for each Am atom, and tetravalent by 0.4. So it can make americium divalent where it really isn't.", "The ground state's moments on americium are the spins alone, without the orbital moments that spin–orbit coupling brings. In trivalent americium, the usual kind, the orbital moment cancels the spin, so americium may really have no moment.", "r²SCAN puts the filled 5f levels of americium too high and the empty ones too low, which can close a gap, and then makes its magnetic order unreliable.", "Without a U, r²SCAN can turn an insulating sulfide or selenide with moments into a metal, as r²SCAN did GaV₄S₈ in our tests, though most such metals had no gap in HSE06 either.", "r²SCAN can give a metal moments that are too large, or that the real one lacks, and can choose the wrong order."], "caution": "The crystal's structure or ground state is in some doubt; see the notes after the results.", "structure": {"cell": {"a": 9.241, "c": 6.609}, "sites": [["Fe", "2a", 0, 0, 0], ["Am", "2b", "1/3", "2/3", 0.2159], ["Am", "6c", 0.1984, 0.8016, 0.6852], ["O", "2b", "1/3", "2/3", 0.5659], ["S", "6c", 0.1207, 0.8793, 0.2887], ["S", "6c", 0.4706, 0.5294, 0.9646]], "relaxed_in": "r²SCAN", "starting_structure": "a guess, made by putting other elements into another crystal's structure, with its cell estimated from like compounds, by learned potentials and a fit to DFT's volumes"}, "values": {"filled_shells": {"Fe 3d": {"electrons_per_atom": 6.2, "centre_eV": -4.25, "lower_mark_eV": -5.5, "upper_mark_eV": -1.1}, "Am 6d": {"electrons_per_atom": 1.4, "centre_eV": -3.43, "lower_mark_eV": -5.3, "upper_mark_eV": -1.3}, "Am 5f": {"electrons_per_atom": 6.4, "centre_eV": -0.72, "lower_mark_eV": -1.8, "upper_mark_eV": -0.3}, "O 2p": {"electrons_per_atom": 4.6, "centre_eV": -4.5, "lower_mark_eV": -5.3, "upper_mark_eV": -2.7}, "S 3p": {"electrons_per_atom": 4.5, "centre_eV": -2.93, "lower_mark_eV": -4.9, "upper_mark_eV": -1.3}}, "states_at_the_fermi_level_per_eV_per_atom": 0.9, "mean_states_per_eV_per_atom_in_ranges_from_the_fermi_level": {"−1.5 to 0 eV": 1.54, "−0.3 to 0 eV": 1.02, "0 to 0.3 eV": 0.94, "0 to 1.5 eV": 0.43}, "shares_at_the_fermi_level_percent": {"Am 5f": 71, "S 3p": 13, "Fe 3d": 8, "Am 6d": 4, "O 2p": 3, "the rest": 2}, "states_at_the_fermi_level_per_eV_per_atom_of_its_element": {"Fe 3d": 0.82, "Am 6d": 0.1, "Am 5f": 1.9, "O 2p": 0.31, "S 3p": 0.23}}, "ground_state": {"method": "r²SCAN", "program": "our DFT code", "energy_above_hull_meV_per_atom": 77, "magnetic_order": "ferrimagnetic"}, "notes_on_the_results": {"notes": ["Within 1.5 eV of the Fermi level the density of states, per eV and atom and averaged over about 0.1 eV, is highest (3.20) at −0.70 eV. It stays above half of that from −1.03 to −0.38 eV. Unaveraged, it is under 0.002, as in a gap or a very light band, from about +0.93 to +1.13 eV.", "The remaining notes are on the crystal's structure and ground state.", "Spin–orbit coupling takes the ground state's density of states at the Fermi level from 0.90 to 1.10 per eV per atom. So large a change may come from a sharp peak, and is then unreliable."]}, "run_times": {"this_property": ["Our DFT code, r²SCAN single point with density of states (24 atoms, 150 k-points, 640-point k-mesh for the density of states, spin-polarised): 2.5 min on 16 vCPUs (AMD EPYC)."]}}